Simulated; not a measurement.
{"formula": "Ta3NbS8", "space_group": "R-3m", "property": "optical response and colour of a metal", "method": {"name": "r²SCAN+rVV10", "program": "dft", "known_error": "In our tests on 21 metals, its reflectance near 633 nm missed the measured one by 4 percentage points in the median, but by 19 to 28 in copper, TiN and AuAl₂, and in an earlier test by 38 in VN."}, "notes": ["The spectrum is that of independent particles, without local fields or spin–orbit coupling. The free electrons' damping isn't calculated, but taken as 0.1 eV. The transitions between bands are smeared by 0.1 eV, and their lifetimes, which would smooth peaks and dips, are left out.", "Local fields would change ε most for light polarised perpendicular to its layers.", "The lowest plasmon is taken as the first energy at which ε₁ rises through zero with an ε₂ under 2, or under 5 if that zero is sharp. The strongest peak of energy loss can lie far higher. Over 8 eV ε₁ often grazes zero, so the plasmon can be many eV wide, and another zero could have counted. Its energy hasn't been tested against measurement."], "structure": {"cell": {"a": 6.734, "c": 18.275}, "sites": [["Ta", "9d", 0.5, 0, 0.5], ["Nb", "3b", 0, 0, 0.5], ["S", "6c", 0, 0, 0.2498], ["S", "18h", 0.1654, 0.8346, 0.0833]], "relaxed_in": "r²SCAN+rVV10", "starting_structure": "a calculated one from the Alexandria database"}, "values": {"unscreened_plasma_energy_of_free_electrons_eV": 4.35, "least_unscreened_plasma_energy_over_polarisations_eV": 1.31, "polarisation_of_plasmon_and_onset": "across c", "lowest_plasmon_eV": 21.48, "interband_onset_eV": null, "reflectance_percent": {"450 nm": 20, "550 nm": 42, "633 nm": 48, "650 nm": 48}, "permittivity_at_633_nm": {"ε1": -1.5, "ε2": 6.8}, "interband_ε2": {"0.5 eV": 0.68, "0.75 eV": 0.77, "1 eV": 7.7, "1.25 eV": 9.4, "1.5 eV": 8.9, "2 eV": 6.1, "3 eV": 2.9, "5 eV": 6.3}, "plasmonic_quality_−ε1/ε2_at_633_nm": 0.21, "colour_CIELAB": {"L*": 70, "a*": -2, "b*": 28, "C*": 28}, "sunlight_absorbed_by_an_opaque_piece_percent": 56, "daylight_through_a_10_nm_film_percent": 54, "width_of_hyperbolic_range_eV": 0.44, "absorption_of_a_small_sphere_in_water_um2_per_um3": {"400 to 700 nm": 26, "700 to 1350 nm": 7.2}, "mean_interband_ε2_from_800_to_2500_nm": 5.7}, "ground_state": {"method": "r²SCAN+rVV10", "program": "dft", "energy_above_hull_meV_per_atom": null, "magnetic_order": "none"}, "notes_on_the_results": {"notes": ["A reflectance is a flat surface's at normal incidence, and the colour is that of its mirror reflection in daylight. They and ε are means over polarisations. The film is free-standing, and the sunlight is AM1.5G. The sphere is far smaller than the wavelength, and a value for a range is a mean over photon energy.", "The crystal is so anisotropic that the film is calculated from the whole tensor of ε, and not from its mean. The film's value is the daylight that passes through flat grains which are much wider than the wavelength, averaged over all their orientations, for unpolarised light that falls face on. A single crystal 10 nm thick would pass 49 to 61%, depending on its orientation. A film whose grains are far smaller than its thickness would pass 55%, by Bruggeman's effective medium. We haven't tested either model of the grains against a measured film, and grains of a size between them can give a value outside both.", "The free electrons' plasma energy is 4.35 eV (5.2 across c and 1.3 along c). The plasmon is given for light polarised across c, where the crystal conducts best. That polarisation's ε₁ first rises through zero at 2.61 eV, but with an ε₂ of 3.0 that is too damped to count as a plasmon. With such a loss a zero counts only if its width is under a fifth of its energy, and this one's width is 0.63 eV. The lowest zero that is sharp, or has little loss, is the plasmon at 21.48 eV. By axis, the lowest plasmons are: none under 8 eV (a zero at 2.61 eV is too damped) across c and 0.45 eV along c.", "Up to 8 eV, the mean ε₂ of the transitions between bands has local peaks of 9.6 at 1.2 eV and 10 at 5.9 eV. For light polarised across c, the ε₂ of the transitions between bands is already over 1 at 0.3 eV, the lowest energy that is looked at, so no onset is given. But it falls under 1 higher up. Counting only energies below 5 eV, it stays there longest from 0.50 eV, and that stretch ends at 0.74 eV. A clear window, in which it stays under 1 just above the plasmon, is looked for only where the plasmon lies under 5 eV.", "At 633 nm, by axis, ε is −6.1 + 8.4i across c and 7.7 + 3.7i along c. Depending on the polarisation, it reflects 59% across c and 25% along c, a contrast of 34 points.", "Between 0.5 and 5 eV, a small sphere of it in water absorbs with its most prominent peak at 2.40 eV, where its cross-section for each volume is 41 μm² per μm³ and ε is −2.1 + 3.8i for the polarisation that absorbs most. The sphere's plasmon needs ε₁ near −3.5 and a small ε₂.", "From 0.50 eV to 0.94 eV the crystal is hyperbolic: ε₁ is negative for one polarisation and positive for another, and in both larger in size than ε₂. The loss matters least at 0.64 eV, where ε is −57 + 11i across c and 4.6 + 0.76i along c. Its lower end is set by the positive ε₁, and just beyond it ε is 1.3 + 1.5i along c. Its upper end is set by the negative ε₁, and just beyond it ε is −11 + 11i across c.", "The remaining notes are on the crystal's structure and ground state.", "The crystal's relaxation began in space group C2/m with 12 atoms in the primitive cell, and ended within 0.03 Å of the higher symmetry of space group R-3m."]}, "run_times": {"this_property": ["r²SCAN+rVV10 single point with independent-particle optics (12 atoms, 280 k-points, 140-point k-mesh for the optics, 141 bands, k·p interpolation between the k-points): 39 s on 16 vCPUs (AMD EPYC)."]}}